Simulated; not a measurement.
{"formula": "Pb3Cu3(PO4)4", "space_group": "C2/c", "property": "electric field gradients and quadrupole couplings", "method": {"name": "r²SCAN+U (U = 3 eV on Cu)", "program": "dft", "known_error": "In our tests on 74 crystals, none a known magnet or with a U, 83 quadrupole couplings lay typically 10% from the measured ones, but small ones can be far off, and in four salts with nearly degenerate d orbitals Fe's Mössbauer splittings were mostly 1.6 to 3 times too large."}, "notes": ["The gradients are for atoms at rest. Vzz is the tensor's principal value of largest size. A coupling is the size of eQVzz/h, for the isotope's tabulated quadrupole moment Q (Stone, IAEA, INDC(NDS)-0833, 2021). A site's number counts its element's sites in the structure's order.", "Spin–orbit coupling is left out, which can move the gradients at and beside Pb. In our tests it moved some heavy elements' by next to nothing, and Bi's in Bi₂Se₃ by over half.", "We haven't compared a gradient at Pb1 and Pb2 with measurement, so the known error doesn't cover it.", "The gradients are those of the magnetic state, whose order, uneven filling of the orbitals or slight distortion can give a site a gradient or an asymmetry that the structure's symmetry forbids. Where it makes a site's atoms differ, the largest is given. An NQR line leaves out the hyperfine field of that order, which would split it.", "The remaining notes are on the crystal's structure and ground state.", "In our tests on ten oxides and oxychlorides of divalent Cu, the gap in r²SCAN with a U missed measured ones by 0.4 eV on average, and was from 1.0 too narrow to 0.4 too wide.", "r²SCAN+U can choose the wrong magnetic order, or give one to a crystal that really has none.", "Where Cu is beyond divalent, the gap and the moments can be false: r²SCAN with a U gave both to LaCuO₃, whose films are paramagnetic metals (Wang et al., arXiv:2504.07369, 2025)."], "caution": "Some of these results are doubtful; see the notes after them.", "structure": {"cell": {"a": 17.749, "b": 4.936, "c": 17.917, "beta": 115.89}, "sites": [["Pb", "4e", 0, 0.2125, 0.25], ["Pb", "8f", 0.1076, 0.1944, 0.0946], ["Cu", "4c", 0.25, 0.25, 0], ["Cu", "8f", 0.2237, 0.2235, 0.3519], ["P", "8f", 0.1352, 0.244, 0.4702], ["P", "8f", 0.1517, 0.2729, 0.7387], ["O", "8f", 0.0541, 0.167, 0.4737], ["O", "8f", 0.0671, 0.1292, 0.7098], ["O", "8f", 0.1328, 0.1824, 0.3849], ["O", "8f", 0.1414, 0.4181, 0.2425], ["O", "8f", 0.1558, 0.4553, 0.9946], ["O", "8f", 0.1788, 0.2128, 0.6677], ["O", "8f", 0.2072, 0.0666, 0.5367], ["O", "8f", 0.2186, 0.1731, 0.8228]], "relaxed_in": "r²SCAN+U (U = 3 eV on Cu)", "starting_structure": "a calculated one from the Materials Project"}, "values": {"sites": {"Pb1": {"Vzz_1e21_V_per_m2": 16.7, "asymmetry": 0.04}, "Pb2": {"Vzz_1e21_V_per_m2": -9.85, "asymmetry": 0.63}, "Cu1": {"Vzz_1e21_V_per_m2": -11.5, "asymmetry": 0.16, "Vzz_axis": "at 90° to its shortest bond (to O)", "isotope": "63Cu", "quadrupole_coupling_size_MHz": 61.4, "highest_NQR_line_MHz": 30.8}, "Cu2": {"Vzz_1e21_V_per_m2": 23.5, "asymmetry": 0.42, "Vzz_axis": "towards a neighbouring O", "isotope": "63Cu", "quadrupole_coupling_size_MHz": 125, "highest_NQR_line_MHz": 64.3}, "P1": {"Vzz_1e21_V_per_m2": -2.23, "asymmetry": 0.9}, "P2": {"Vzz_1e21_V_per_m2": 2.07, "asymmetry": 0.13}, "O1": {"Vzz_1e21_V_per_m2": 7.94, "asymmetry": 0.37, "isotope": "17O", "quadrupole_coupling_size_MHz": 4.92, "highest_NQR_line_MHz": 1.44}, "O2": {"Vzz_1e21_V_per_m2": 9.09, "asymmetry": 0.12, "isotope": "17O", "quadrupole_coupling_size_MHz": 5.63, "highest_NQR_line_MHz": 1.68}, "O3": {"Vzz_1e21_V_per_m2": 9.0, "asymmetry": 0.64, "isotope": "17O", "quadrupole_coupling_size_MHz": 5.57, "highest_NQR_line_MHz": 1.56}, "O4": {"Vzz_1e21_V_per_m2": 7.83, "asymmetry": 0.5, "isotope": "17O", "quadrupole_coupling_size_MHz": 4.84, "highest_NQR_line_MHz": 1.39}, "O5": {"Vzz_1e21_V_per_m2": 9.05, "asymmetry": 0.46, "isotope": "17O", "quadrupole_coupling_size_MHz": 5.6, "highest_NQR_line_MHz": 1.62}, "O6": {"Vzz_1e21_V_per_m2": 8.86, "asymmetry": 0.62, "isotope": "17O", "quadrupole_coupling_size_MHz": 5.48, "highest_NQR_line_MHz": 1.54}, "O7": {"Vzz_1e21_V_per_m2": -7.9, "asymmetry": 1.0, "isotope": "17O", "quadrupole_coupling_size_MHz": 4.89, "highest_NQR_line_MHz": 1.29}, "O8": {"Vzz_1e21_V_per_m2": 8.52, "asymmetry": 0.58, "isotope": "17O", "quadrupole_coupling_size_MHz": 5.27, "highest_NQR_line_MHz": 1.49}}}, "ground_state": {"method": "r²SCAN+U", "program": "dft", "energy_above_hull_meV_per_atom": 0, "magnetic_order": "ferrimagnetic", "kind_of_order_is_decided_in_this_method": false}, "notes_on_the_results": {"notes": ["By Löwdin's projections, Cu1's d orbitals hold 9.25 electrons, and dxy + dx²−y² − (dxz + dyz)/2 − dz² is −0.66, with z along the axis of Vzz; Cu2's d orbitals hold 9.22 electrons, and dxy + dx²−y² − (dxz + dyz)/2 − dz² is +0.70, with z along the axis of Vzz. These counts move charge from anions to cations, so they compare only between sites with like neighbours, and to about 0.03 electron. A positive imbalance makes Vzz more positive, but uneven p orbitals, which aren't counted, often outweigh it.", "Where the asymmetry is near 1, Vzz's sign and axis say little.", "The remaining notes are on the crystal's structure and ground state.", "The magnetic order is undecided, since the lowest states are too close to rank with confidence.", "The electrons with a U may settle in several states, and this is the lowest that a search found in this cell."]}, "run_times": {"this_property": ["r²SCAN+U single point with electric field gradients (52 atoms, 64 k-points, spin-polarised): 2.1 min on 16 vCPUs (AMD EPYC).", "r²SCAN+U single point (52 atoms, 64 k-points, spin-polarised): 3.0 min on 16 vCPUs (AMD EPYC).", "Together these used 81 vCPU-minutes."]}}